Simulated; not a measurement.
{"formula": "NaSmSe2", "space_group": "R-3m", "property": "Seebeck coefficient against doping and temperature", "of": {"carriers": "holes"}, "method": {"name": "Boltzmann equation at a constant relaxation time, on HSE06's bands without spin–orbit coupling, as our own script fitted them to its levels and r²SCAN's", "program": "Our DFT code and BoltzTraP2 26.3.1", "known_error": "In our only tests with gaps over 1 eV in r²SCAN, on three oxides and TiCoSb, whose gaps reach 2.2 eV, it fell short of all 14 measured coefficients, typically by a third. Those tests were with spin–orbit coupling."}, "notes": ["BoltzTraP2 interpolated the bands from 354 k-points that symmetry leaves distinct, and misses further points near the edges by about 2 meV.", "Each mass is that of one parabolic band with as many holes and the same conductivity or Seebeck coefficient.", "The values without an axis are for grains of all orientations side by side.", "While one sign of carrier conducts, the coefficient depends on how the relaxation time changes with energy, and not on its length. The second set of values has scattering in proportion to the density of states, which in doped crystals missed measurements by more, nearly always falling short, and sometimes had the wrong sign.", "Doping only moves the Fermi level in the static crystal's bands, which is crude at 10²¹ per cm³. Phonon drag and polarons are left out, and whether the crystal can be so doped or so heated isn't calculated.", "The remaining notes are on the crystal's structure and ground state.", "Sm is calculated as trivalent, with its 4f electrons held in the core, so their moment and levels are left out. Its PAW file is pslibrary's, regenerated with an added f projector that was set by agreement with VASP.", "Sm's empty 4f level may really lie below the conduction band, and narrow the gap.", "The gap in r²SCAN+rVV10 is usually too narrow, unless a real 4f level lies inside it."], "caution": "Some of these results are doubtful; see the notes after them.", "values": {"net_doping_per_cm3": [1e+18, 1e+19, 1e+20, 1e+21], "seebeck_coefficient_microvolt_per_K": {"300 K": [600, 404, 221, 71], "600 K": [698, 500, 304, 124], "900 K": [746, 548, 351, 162]}, "seebeck_coefficient_with_scattering_by_density_of_states_microvolt_per_K": {"300 K": [500, 306, 147, 50], "600 K": [634, 436, 248, 94], "900 K": [694, 496, 301, 124]}, "seebeck_coefficient_by_axis_microvolt_per_K": {"a": {"300 K": [588, 393, 216, 79], "600 K": [703, 505, 311, 133], "900 K": [755, 557, 360, 171]}, "c": {"300 K": [628, 429, 230, 53], "600 K": [686, 487, 289, 101], "900 K": [724, 526, 328, 137]}}, "conductivity_over_relaxation_time_1e18_per_ohm_m_s": {"300 K": [0.03, 0.3, 2.8, 26], "600 K": [0.027, 0.27, 2.7, 25], "900 K": [0.025, 0.25, 2.5, 24]}, "conductivity_over_relaxation_time_by_axis_1e18_per_ohm_m_s": {"a": {"300 K": [0.031, 0.31, 2.8, 27], "600 K": [0.028, 0.28, 2.7, 27], "900 K": [0.027, 0.27, 2.7, 27]}, "c": {"300 K": [0.027, 0.27, 2.8, 23], "600 K": [0.025, 0.25, 2.5, 21], "900 K": [0.022, 0.22, 2.2, 19]}}, "fermi_level_below_the_valence_band_top_eV": {"300 K": [-0.11, -0.05, 0.02, 0.15], "600 K": [-0.28, -0.16, -0.04, 0.13], "900 K": [-0.48, -0.3, -0.11, 0.11]}, "conductivity_mass_in_electron_masses": {"300 K": [0.95, 0.95, 1.0, 1.1], "600 K": [1.0, 1.1, 1.1, 1.1], "900 K": [1.1, 1.1, 1.1, 1.2]}, "seebeck_mass_in_electron_masses": {"300 K": [2.3, 2.3, 2.5, 2.5], "600 K": [2.4, 2.4, 2.4, 2.4], "900 K": [2.4, 2.4, 2.4, 2.3]}, "highest_power_factor_over_relaxation_time_1e10_W_per_m_K2_s": {"300 K": 17, "600 K": 40, "900 K": 64}, "doping_at_that_power_factor_per_cm3": {"300 K": 3e+20, "600 K": 7e+20, "900 K": 1e+21}, "seebeck_coefficient_at_that_power_factor_microvolt_per_K": {"300 K": 140, "600 K": 152, "900 K": 162}, "gap_of_these_bands_eV": 2.54}, "structure": {"cell": {"a": 4.191, "c": 20.617}, "sites": [["Na", "3a", 0, 0, 0], ["Sm", "3b", 0, 0, 0.5], ["Se", "6c", 0, 0, 0.2458]], "relaxed_in": "r²SCAN+rVV10", "starting_structure": "a calculated one from the Materials Project"}, "ground_state": {"method": "r²SCAN+rVV10", "program": "our DFT code", "energy_above_hull_meV_per_atom": 0, "magnetic_order_without_4f_moments": "none"}, "notes_on_the_results": {"notes": ["The bands are r²SCAN's, corrected by a fit to HSE06's own levels at 56 k-points. Near the edges the fit misses a point that is left out of it by about 1 meV, on average.", "The bands have a gap of 2.54 eV, against a gap of 2.12 eV in r²SCAN. The 4f electrons of Sm are held in the core. That leaves out their moments, which would scatter the carriers, and their levels, which may lie in the gap and trap them.", "Within 0.3 eV of their top, the valence bands have maxima at Γ (one valley, shared by 2 bands).", "These bands leave out spin–orbit coupling, which our DFT code can't give with the PAW files that we made to hold 4f in the core. It would change the coefficient wherever it splits or moves a band's edge, and may well split the holes', which several bands share. In VASP's r²SCAN, the bands have a gap of 1.97 eV with it, and a gap of 2.13 eV without.", "The highest power factor is sought among the dopings of 10¹⁷ to 10²¹ per cm³ that give the coefficient the carriers' own sign, and leave the Fermi level within 0.5 eV of the gap. At 900 K it is still rising at one of those limits.", "The remaining notes are on the crystal's structure and ground state.", "An estimate puts this formula's other structure higher. It rests on a stored DFT result in VASP's r²SCAN+rVV10, shifted by a fit to the scale of our DFT code's r²SCAN+rVV10. Only the shift depends on a structure that a learned potential relaxed."]}, "run_times": {"this_property": ["Our DFT code, r²SCAN single point, 2 runs (4 atoms): 6 s (108 k-points) and 8 s (392 k-points) on 4 vCPUs (AMD EPYC).", "Our DFT code, r²SCAN single point with band energies, 7 runs (4 atoms, 108 k-points): from 4 s (bands at 10 k-points) to 15 s (bands at 171 k-points) on 4 vCPUs, summing to 65 s.", "Gaussian-process model of a hybrid's correction to the bands, 3 runs: 1 to 2 s each on 4 vCPUs, summing to 4 s.", "Our DFT code, HSE06 single point with band energies, 2 runs (4 atoms, 49 k-points, light settings): 51 s (bands at 28 k-points) and 1.9 min (bands at 20 k-points) on 16 vCPUs.", "BoltzTraP2, band interpolation and Boltzmann transport (4 atoms, 4 bands, 354 irreducible k-points): 16 s on 4 vCPUs (Intel Xeon).", "BoltzTraP2, band interpolation and search for valleys (4 atoms, 4 bands, 354 irreducible k-points): 16 s on 4 vCPUs (Intel Xeon).", "Together these used 52 vCPU-minutes."]}}